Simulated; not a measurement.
{"formula": "La3PbC", "space_group": "Pm-3m", "property": "Bader charges", "method": {"name": "r²SCAN, with Bader's analysis of the density", "program": "our DFT code", "known_error": "In our tests on over 100 crystals, our DFT code's and VASP's mean charges of an element differed by 0.01 e in the median, and by about 0.3 e at most, in perchlorates, where our DFT code's match a calculation with all the electrons."}, "notes": ["A Bader charge is not an oxidation state: in a salt it's usually smaller, and in an alloy it also counts how the atoms share the space.", "Our own script averages the atoms' charges, and gives any maximum of the density on a bond between two like atoms of a non-metal or metalloid to those atoms.", "Electrons between the atoms, as in an electride, count as an atom's unless the density has a maximum there.", "The values leave out spin–orbit coupling."], "values": {"mean_charges_e": {"La": 1.33, "Pb": -1.97, "C": -2.04}, "mean_basin_volumes_Å3": {"La": 25.4, "Pb": 49.5, "C": 18.3}}, "structure": {"cell": {"a": 5.24}, "sites": [["La", "3c", 0, 0.5, 0.5], ["Pb", "1a", 0, 0, 0], ["C", "1b", 0.5, 0.5, 0.5]], "relaxed_in": "r²SCAN", "starting_structure": "a calculated one from the Materials Project"}, "ground_state": {"method": "r²SCAN", "program": "our DFT code", "energy_above_hull_meV_per_atom": 0, "magnetic_order": "none"}, "run_times": {"this_property": ["Our DFT code, r²SCAN single point with Bader charges (5 atoms, 686 k-points): 8 s on 4 vCPUs (AMD EPYC)."]}}